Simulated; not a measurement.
{"formula": "ScNbPd2Sn2", "space_group": "Pmn2_1", "property": "relaxed structure and formation energy", "method": {"name": "r²SCAN", "program": "dft", "known_error": "On alloys and other crystals with few anions or none in our tests, it missed measured formation enthalpies by 0.05 eV per atom and volumes by 1.5% on average. Its competing phases and elements may have used one too. Put on one zero, their energies agreed within 0.13 meV per atom in nine of ten, but about one magnetic run in fifty ended in another state."}, "notes": ["A learned potential took the relaxation's first steps, and DFT finished it. No distortion of lower symmetry was looked for, except any that an order of spins or orbitals brings, so the crystal may be unstable against one.", "The values with spin–orbit coupling rest on a further run, with no atom moved. All the others leave it out.", "The hull is built from a list of measured and predicted phases of these elements, in the same method. Most of those were relaxed by a learned potential and then loosely by DFT, which in a few left the potential's cell as it was.", "In our tests the cohesive energies of 22 transition metals missed by 0.4 eV per atom on average, and a compound carries its elements' errors in proportion.", "A label such as Pd1 counts that element's sites, in the structure's order.", "In an intermetallic compound, boride, carbide or silicide of a transition metal, the gap in r²SCAN can be too wide as well as too narrow."], "caution": "Some of these results are doubtful; see the notes after them.", "structure": {"cell": {"a": 4.429, "b": 8.897, "c": 6.283}, "sites": [["Sc", "2a", 0, 0.1219, 0], ["Nb", "2a", 0, 0.6265, 0.0069], ["Pd", "2a", 0, 0.3834, 0.2615], ["Pd", "2a", 0, 0.8659, 0.2456], ["Sn", "2a", 0, 0.1254, 0.4949], ["Sn", "2a", 0, 0.6259, 0.5109]], "relaxed_in": "r²SCAN", "before_relaxation": {"source": "a calculated one from the Open Quantum Materials Database", "space_group": "Pmn2_1", "cell": {"a": 4.438, "b": 8.919, "c": 6.296}, "sites": [["Sc", "2a", 0, 0.1222, 0], ["Nb", "2a", 0, 0.6269, 0.0037], ["Pd", "2a", 0, 0.3822, 0.2576], ["Pd", "2a", 0, 0.8673, 0.2459], ["Sn", "2a", 0, 0.1255, 0.495], ["Sn", "2a", 0, 0.6254, 0.507]]}}, "values": {"formation_energy_eV_per_atom": -0.657, "energy_above_hull_meV_per_atom": 12, "cohesive_energy_eV_per_atom": 4.85, "band_gap_eV": 0.41, "gap_is_direct": false, "least_direct_gap_eV": 0.58, "density_g_per_cm3": 7.89, "volume_Å3_per_atom": 20.63, "magnetic_order": "none", "formation_energy_with_spin_orbit_eV_per_atom": -0.657, "band_gap_with_spin_orbit_eV": 0.4, "least_direct_gap_with_spin_orbit_eV": 0.55, "dimensions_of_bonding": 3, "is_polar": true, "nearest_neighbours_Å": {"Nb–Pd": 2.61, "Pd–Sn": 2.67, "Sc–Pd": 2.73}, "neighbours": {"Sc": "4 Pd (2 at 2.73, 1 at 2.75 and 1 at 2.85 Å) and 6 Sn at 3.11 to 3.17 Å", "Nb": "4 Pd (1 at 2.61, 1 at 2.69 and 2 at 2.70 Å) and 6 Sn at 3.12 to 3.17 Å", "Pd1": "4 Sn (1 at 2.67 and 3 at 2.72 Å), 3 Nb (1 at 2.69 and 2 at 2.70 Å) and 1 Sc at 2.85 Å", "Pd2": "1 Nb at 2.61 Å, 4 Sn (1 at 2.71, 2 at 2.72 and 1 at 2.79 Å) and 3 Sc (2 at 2.73 and 1 at 2.75 Å)", "Sn1": "4 Pd (3 at 2.72 and 1 at 2.79 Å), 4 Sc (1 at 3.11, 2 at 3.12 and 1 at 3.17 Å) and 2 Nb at 3.13 Å", "Sn2": "4 Pd (1 at 2.67, 1 at 2.71 and 2 at 2.72 Å), 4 Nb (1 at 3.12, 2 at 3.15 and 1 at 3.17 Å) and 2 Sc at 3.15 Å"}, "lowest_mixture_of_other_formulas": [{"formula": "ScPd2Sn", "space_group": "Fm-3m", "share_of_atoms": 0.578, "formation_energy_eV_per_atom": -0.888, "structure_is_from": "the Materials Project"}, {"formula": "ScNb6Sn6", "space_group": "P6/mmm", "share_of_atoms": 0.289, "formation_energy_eV_per_atom": -0.305, "structure_is_by_analogy": true}, {"formula": "PdSn", "space_group": "Pnma", "share_of_atoms": 0.089, "formation_energy_eV_per_atom": -0.503, "structure_is_from": "the Materials Project"}, {"formula": "Nb3Sn", "space_group": "Pm-3n", "share_of_atoms": 0.044, "formation_energy_eV_per_atom": -0.226, "structure_is_from": "the Materials Project"}], "energy_above_that_mixture_meV_per_atom": -1}, "notes_on_the_results": {"notes": ["With a gap as narrow as this crystal's, r²SCAN can put the wrong valley lowest, as it does in Ge.", "The formation energy is relative to hcp Sc (ferromagnetic in r²SCAN, unlike the real metal; the moments lower it by about 40 meV per atom), bcc Nb, fcc Pd (ferromagnetic in r²SCAN, unlike the real metal; the moments lower it by about 10 meV per atom) and grey Sn.", "The crystal lies 12 meV per atom above another structure of this formula, one from our own calculations in space group I-42d. That structure has a formation energy of −0.669 eV per atom and 20.6 Å³ per atom, and is listed with 12 atoms in its primitive cell. On its own mesh of k-points, that structure's gap is 0.8 eV in r²SCAN (a full calculation, which looks between those k-points, may find it up to 1 eV narrower, or closed).", "No moments survive from a start with parallel spins.", "The band gap is indirect, from the zone-boundary point k = (0, 0.5, 0) to the zone-boundary point k = (0.5, 0, 0). The least direct gap lies at Γ. Here k is in the reciprocal axes of the conventional cell."]}, "run_times": {"relaxation_and_ground_state": ["The learned potential PET-MAD, first guess at the structure, which DFT may not use (12 atoms): 15 s on 4 vCPUs (AMD EPYC).", "r²SCAN single point, 4 runs (12 atoms): from 15 s (48 k-points) to 38 s (192 k-points) on 4 vCPUs (AMD EPYC), summing to 1.9 min.", "r²SCAN relaxation (12 atoms, 80 k-points, 5 steps): 16 s on 16 vCPUs (AMD EPYC).", "r²SCAN single point with band energies (12 atoms, 96 k-points, bands at 127 k-points): 24 s on 16 vCPUs (AMD EPYC).", "r²SCAN single point with band energies, 2 runs (12 atoms, 96 k-points): 29 s (bands at 14 k-points) and 34 s (bands at 26 k-points) on 4 vCPUs (AMD EPYC).", "r²SCAN+SOC single point with band energies (12 atoms, 48 k-points, bands at 13 k-points): 27 s on 16 vCPUs (AMD EPYC).", "Together these used 31 vCPU-minutes."]}}